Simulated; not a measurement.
{"formula": "Ag(NH3)Br", "space_group": "P2_1/m", "property": "large polarons", "method": {"name": "r²SCAN+rVV10, by Fröhlich's model and Feynman's solution of it, from the band masses, the Born charges and the vibrations at Γ, with the response to a field in r²SCAN", "program": "dft", "known_error": "In our tests on six simple semiconductors and halides, the electrons' coupling lay within 20% of the value that follows from measurements in five (listed by Devreese, arXiv:cond-mat/0004497) and was half of it in CuCl (whose measured phonon we took from memory), and holes, edges of d or f bands and compounds of Pb, Bi or Po weren't tested."}, "notes": ["Spin–orbit coupling is left out. Where an edge is made of the levels of Br, other than s levels, it can change that carrier's mass severalfold, and the other values change with the mass.", "Masses are in electron masses, at the polar phonons' energy from each band edge, and α is the Fröhlich coupling. The model leaves out short-range forces, which can trap a carrier whatever its α.", "Here k is in the reciprocal vectors of the cell that is given.", "The remaining notes are on the crystal's structure and ground state.", "r²SCAN+rVV10 puts Cu's and Ag's filled d levels too high, so such a compound's gap is typically 0.6 to 1.1 eV too narrow, and can close."], "caution": "Some of these results are doubtful; see the notes after them.", "values": {"electron_frohlich_coupling": 2.49, "electron_polaron_binding_meV": 44, "electron_polaron_mass_m_e": 0.64, "hole_frohlich_coupling": 5.47, "hole_polaron_binding_meV": 101, "hole_polaron_mass_m_e": null, "mean_longitudinal_polar_phonon_meV": 17}, "structure": {"cell": {"a": 4.172, "b": 5.734, "c": 6.741, "beta": 96.37}, "sites": [["Ag", "2e", 0.1591, 0.25, 0.0269], ["N", "2e", 0.9575, 0.25, 0.3127], ["H", "2e", 0.1343, 0.25, 0.4298], ["H", "4f", 0.1835, 0.607, 0.674], ["Br", "2e", 0.5394, 0.25, 0.7561]], "relaxed_in": "r²SCAN+rVV10", "starting_structure": "a measured one from the Crystallography Open Database"}, "ground_state": {"method": "r²SCAN+rVV10", "program": "dft", "energy_above_hull_meV_per_atom": 64, "magnetic_order": "none"}, "notes_on_the_results": {"notes": ["ε∞ is 3.60 and ε₀ is 6.60, and 1/ε∞ − 1/ε₀, as a mean over directions, is 0.122. The longitudinal polar modes that screen most lie between 7 and 79 meV. One mean stands for them only roughly.", "Electrons, at Γ: the conductivity mass is 0.39, and α uses ⟨√m⟩² = 0.41. Summed over the polar modes, α is 2.49, and with a mean phonon of 17 meV the length √(ħ/2mω) is 23.4 Å. The polaron is bound by 43.8 meV, and its mass is 0.64.", "Holes, at a point near k = (0.11, 0.39, −0.26): the conductivity mass is 1.7, and α uses ⟨√m⟩² = 2.0. Summed over the polar modes, α is 5.47, and with a mean phonon of 17 meV the length √(ħ/2mω) is 10.6 Å. The polaron is bound by 101 meV, and its mass is 11. With the band's anisotropy, the coupling is taken to add to the polaron's mass as α = 5.95 would in a round band. By direction and band, the masses run from about 1.3 to 6.7 or more, so one mass stands for them only roughly. The polaron's mass counts as no value, since at so strong a coupling it rises steeply with any error in α, and the carrier may trap itself."]}, "run_times": {"this_property": ["r²SCAN+rVV10 finite-difference Γ-point phonons with their ground state (12 atoms, 90 k-points): 55 s on 16 vCPUs (AMD EPYC).", "r²SCAN DFPT permittivity and Born charges with their ground state (12 atoms, 90 k-points, further k-points of its own for the field's response): 13 s on 16 vCPUs (AMD EPYC).", "r²SCAN+rVV10 single point with band energies, 2 runs (12 atoms, 60 k-points): 6 s (bands at 105 k-points) and 10 s (bands at 392 k-points) on 16 vCPUs (AMD EPYC).", "Together these used 22 vCPU-minutes."]}}